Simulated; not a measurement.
{"formula": "Rb2YbCdAs2", "space_group": "P-4m2", "property": "band gap under pressure", "method": {"name": "r²SCAN+rVV10, from cells of slightly less and more volume with the shape and atoms relaxed, at 0 K", "program": "dft", "known_error": "In our tests of r²SCAN on nine mostly stiff crystals without moments, the gap's dE/d ln V was on average 1.0 eV from the measured one and its dE/dP 7 meV per GPa, though a soft crystal's error per GPa can be many times that."}, "notes": ["The remaining notes are on the crystal's structure and ground state.", "r²SCAN binds trivalent Yb too weakly, by about 0.6 eV for each Yb atom beyond its usual error, and divalent YbCl₂ by 0.4, in our tests against measurement.", "r²SCAN puts ytterbium's filled 4f states too high, so the real gap may be much wider than r²SCAN's.", "With spin–orbit coupling a gap in r²SCAN+rVV10 is usually too narrow, so it needn't be nearer the real one than the gap without."], "caution": "Some of these results are doubtful; see the notes after them.", "values": {"gap_slope_with_pressure_meV_per_GPa": 30.3, "gap_slope_with_log_volume_eV": -0.84, "least_direct_gap_slope_with_log_volume_eV": -0.96, "hydrostatic_bulk_modulus_GPa": 27.8}, "structure": {"cell": {"a": 4.741, "c": 8.159}, "sites": [["Rb", "2g", 0, 0.5, 0.3614], ["Yb", "1a", 0, 0, 0], ["Cd", "1b", 0.5, 0.5, 0], ["As", "2g", 0, 0.5, 0.8064]], "relaxed_in": "r²SCAN+rVV10", "starting_structure": "a calculated one from the Open Quantum Materials Database"}, "ground_state": {"method": "r²SCAN+rVV10", "program": "dft", "energy_above_hull_meV_per_atom": 0, "band_gap_eV": 0.14, "band_gap_with_spin_orbit_eV": 0.0, "magnetic_order": "none"}, "notes_on_the_results": {"notes": ["With 1% less and more volume (steps of 0.01 in ln V), and the shape and atoms relaxed, the pressure changes by +0.28 and −0.27 GPa, which is a bulk modulus of 27.8 GPa. Each 1% of volume changes a by 0.27% and c by 0.46%.", "The r²SCAN+rVV10 gap changes by +9 meV when squeezed and by −8 meV when stretched, so dE/d ln V is −0.84 eV and dE/dP is 30.3 meV per GPa.", "The least direct gap changes by +10 meV when squeezed and by −10 meV when stretched, so its dE/d ln V is −0.96 eV and its dE/dP is 34.7 meV per GPa.", "A slope of under 1 eV in the volume is within the method's error, so even its sign is unsure.", "Spin–orbit coupling closes the gap in r²SCAN+rVV10, so these values, which leave it out, may be far off.", "The remaining notes are on the crystal's structure and ground state.", "Spin–orbit coupling takes the ground state's density of states at the Fermi level from 0.00 to 1.48 per eV per atom."]}, "run_times": {"this_property": ["r²SCAN+rVV10 relaxation in a fixed cell, 5 runs (6 atoms, 192 k-points): from 9 s (1 step) to 16 s (3 steps) on 4 vCPUs (AMD EPYC), summing to 63 s.", "r²SCAN+rVV10 single point with band energies, 3 runs (6 atoms, 128 k-points, bands at 89 k-points): 11 to 12 s each on 4 vCPUs (AMD EPYC), summing to 34 s.", "Together these used 6.5 vCPU-minutes."]}}